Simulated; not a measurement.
{"formula": "BiP2O7", "space_group": "P2_1", "property": "orbital make-up of the electronic states", "method": {"name": "r²SCAN, with Löwdin's projections of the states", "program": "our DFT code", "known_error": "In our tests on 61 crystals, our DFT code and VASP agreed within 0.05 eV on a centre and 1 point on a share nine times in ten, but another choice of orbitals often changes a share by 10 to 60% of itself, and typically moves a centre by 0.1 eV, or by 0.3 for an early metal's d and 0.7 for a metal's p."}, "notes": ["Our DFT code projects the states on free atoms' orbitals, made orthogonal by Löwdin's method, and our own script averages over energy, so counts and shares are approximate.", "A shell's centre is the mean energy of the middle 80% of its filled states, over all its element's atoms, and its marks are the means around their 10% and 90% points. Its count includes its share of the bonds, so a formally empty shell has one too.", "What a shell has below the lowest energy that is counted, as in the 2s bands of N, O and F, is left out, so its count can be short.", "Energies are from the Fermi level, and states are counted down to −12 eV, or −17 for Bi 6s. A shell may have gaps between its marks, so its centre is a mean and needn't be a level. Weight in a distant band can pull a mark far out, and the centre too.", "Densities of states are of both spins, and are converged to about 5%, except beside narrow peaks and in dips. Those at the Fermi level are averaged over about 0.1 eV, so beside a steep edge they take in its tail.", "The rest of the states lies in shells that aren't named, such as most elements' outer s, or in no orbital, as between the atoms.", "These states are calculated without spin–orbit coupling, which would split Bi 6p."], "caution": "The crystal's structure or ground state is in some doubt; see the notes after the results.", "structure": {"cell": {"a": 5.112, "b": 8.582, "c": 7.368, "beta": 110.18}, "sites": [["Bi", "2a", 0.2161, 0, 0.2247], ["P", "2a", 0.2009, 0.7313, 0.5975], ["P", "2a", 0.4073, 0.3168, 0.0176], ["O", "2a", 0.0592, 0.2002, 0.3507], ["O", "2a", 0.1102, 0.8286, 0.4145], ["O", "2a", 0.2171, 0.4583, 0.9731], ["O", "2a", 0.2582, 0.1609, 0.9982], ["O", "2a", 0.3572, 0.5833, 0.5855], ["O", "2a", 0.3995, 0.8102, 0.1007], ["O", "2a", 0.4058, 0.842, 0.76]], "relaxed_in": "r²SCAN", "starting_structure": "a calculated one from the Alexandria database"}, "values": {"filled_shells": {"Bi 6s": {"electrons_per_atom": 1.6, "centre_eV": -8.46, "lower_mark_eV": -11.4, "upper_mark_eV": -0.5}, "Bi 6p": {"electrons_per_atom": 1.1, "centre_eV": -5.92, "lower_mark_eV": -8.0, "upper_mark_eV": -2.7}, "P 3p": {"electrons_per_atom": 1.1, "centre_eV": -5.94, "lower_mark_eV": -9.8, "upper_mark_eV": -3.0}, "O 2p": {"electrons_per_atom": 5.0, "centre_eV": -3.57, "lower_mark_eV": -7.7, "upper_mark_eV": -1.4}}, "states_at_the_fermi_level_per_eV_per_atom": 0.28, "mean_states_per_eV_per_atom_in_ranges_from_the_fermi_level": {"−1.5 to 0 eV": 0.32, "−0.3 to 0 eV": 0.23, "0 to 0.3 eV": 0.26, "0 to 1.5 eV": 0.066}, "shares_at_the_fermi_level_percent": {"O 2p": 68, "Bi 6s": 24, "P 3p": 2, "Bi 6p": 1, "the rest": 6}, "states_at_the_fermi_level_per_eV_per_atom_of_its_element": {"Bi 6s": 0.67, "Bi 6p": 0.019, "P 3p": 0.025, "O 2p": 0.27}}, "ground_state": {"method": "r²SCAN", "program": "our DFT code", "energy_above_hull_meV_per_atom": 109, "magnetic_order": "none"}, "notes_on_the_results": {"notes": ["Within 1.5 eV of the Fermi level the density of states, per eV and atom and averaged over about 0.1 eV, is highest (1.23) at −1.35 eV. It stays above half of that from −1.73 to −1.18 eV, which reaches beyond those 1.5 eV. Within 1.5 eV of the Fermi level it is lowest (0.000) at the upper end of that range.", "The remaining notes are on the crystal's structure and ground state.", "By the formula's charges, its Bi has a partly filled s shell, so in the real crystal those ions may split into two valences and open a gap. In our tests BaBiO₃, SrBiO₃ and BiO₂ were metals with one Bi site, but had gaps in lower forms with two."]}, "run_times": {"this_property": ["Our DFT code, r²SCAN single point with density of states (20 atoms, 160 k-points, 1,120-point k-mesh for the density of states): 3.4 min on 16 vCPUs (Intel Xeon)."]}}